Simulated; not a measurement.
{"formula": "KB5O6(OH)4·2H2O", "space_group": "Aea2", "property": "relaxed structure and formation energy", "method": {"name": "r²SCAN+rVV10", "program": "dft", "known_error": "On layered crystals in our tests, it missed measured formation enthalpies by 0.08 eV per atom and volumes by 1.9% on average. Its competing phases and elements may have used any of our builds. Put on one zero, their energies agreed within 0.13 meV per atom in nine of ten, but about one magnetic run in fifty ended in another state."}, "notes": ["A learned potential took the relaxation's first steps, and DFT finished it. No distortion of lower symmetry was looked for, except any that an order of spins or orbitals brings, so the crystal may be unstable against one.", "The hull is built from a list of measured and predicted phases of these elements, in the same method. Most of those were relaxed by a learned potential and then loosely by DFT, which in a few left the potential's cell as it was.", "The formation energy leaves out zero-point energy, which matters with so much hydrogen.", "A label such as H1 counts that element's sites, in the structure's order.", "The formation energy is relative to bcc K, H₂ molecules, α-rhombohedral B and O₂ molecules.", "The relaxed crystal is itself among the listed phases, one from the Materials Project.", "The gap in r²SCAN+rVV10 is typically 20 to 30% too narrow, by our tests."], "caution": "Some of these results are doubtful; see the notes after them.", "structure": {"cell": {"a": 10.951, "b": 11.071, "c": 8.826}, "sites": [["K", "4a", 0, 0, -0.0017], ["H", "8b", 0.0119, 0.2427, 0.2699], ["H", "8b", 0.0237, 0.3566, 0.1639], ["H", "8b", 0.1609, 0.1721, 0.7295], ["H", "8b", 0.251, 0.3147, 0.1442], ["B", "4a", 0, 0, 0.4025], ["B", "8b", 0.1909, 0.0949, 0.3071], ["B", "8b", 0.2067, 0.4454, 0.9996], ["O", "8b", 0.0145, 0.1736, 0.7571], ["O", "8b", 0.0672, 0.0855, 0.3051], ["O", "8b", 0.0836, 0.4305, 1.0003], ["O", "8b", 0.215, 0.3851, 0.5917], ["O", "8b", 0.2379, 0.0268, 0.9031], ["O", "8b", 0.2486, 0.1742, 0.2135]], "relaxed_in": "r²SCAN+rVV10", "before_relaxation": {"source": "a calculated one from the Materials Project", "space_group": "Aea2", "cell": {"a": 11.177, "b": 11.199, "c": 9.088}, "sites": [["K", "4a", 0, 0, 0], ["H", "8b", 0.011, 0.2407, 0.2753], ["H", "8b", 0.02, 0.3526, 0.168], ["H", "8b", 0.1661, 0.1742, 0.731], ["H", "8b", 0.2463, 0.3125, 0.1339], ["B", "4a", 0, 0, 0.402], ["B", "8b", 0.1883, 0.0955, 0.3074], ["B", "8b", 0.2047, 0.4446, 0.993], ["O", "8b", 0.0202, 0.1781, 0.7571], ["O", "8b", 0.066, 0.086, 0.3059], ["O", "8b", 0.0828, 0.4321, 0.9975], ["O", "8b", 0.2186, 0.381, 0.5799], ["O", "8b", 0.2406, 0.0261, 0.8993], ["O", "8b", 0.2441, 0.1763, 0.2172]]}}, "values": {"formation_energy_eV_per_atom": -1.912, "energy_above_hull_meV_per_atom": 6, "cohesive_energy_eV_per_atom": 5.19, "band_gap_eV": 6.26, "gap_is_direct": true, "least_direct_gap_eV": 6.26, "density_g_per_cm3": 1.82, "volume_Å3_per_atom": 10.29, "magnetic_order": "none", "dimensions_of_bonding": 2, "is_polar": true, "nearest_neighbours_Å": {"H–O": 0.98, "B–O": 1.36, "K–O": 2.75}, "neighbours": {"K": "8 O at 2.75 to 2.96 Å", "H1 and H2": "1 O at 0.98 Å, facing 1 O at 1.78 to 1.87 Å (O–H···O 172 to 177°)", "H3 and H4": "1 O at 0.98 to 1.00 Å, facing 1 O at 1.62 to 1.67 Å (O–H···O 157 to 178°)", "B1": "4 O (2 at 1.47 and 2 at 1.48 Å)", "B2 and B3": "3 O at 1.36 to 1.38 Å", "O1": "2 H at 0.98 Å (107° apart) and 1 K at 2.87 Å", "O2 and O5": "2 B at 1.36 to 1.48 Å (119 to 123° apart) and 1 K at 2.75 to 2.96 Å", "O3": "2 B at 1.36 and 1.47 Å (123° apart)", "O4": "1 H at 0.98 Å, 1 B at 1.36 Å and 1 K at 2.80 Å", "O6": "1 H at 1.00 Å and 1 B at 1.36 Å"}, "shortest_distances_of_other_pairs_Å": {"K–B": 3.27}, "lowest_mixture_of_other_formulas": [{"formula": "KB5O7(OH)2·H2O", "space_group": "P2_1/c", "share_of_atoms": 0.769, "formation_energy_eV_per_atom": -2.173, "structure_is_from": "the Materials Project"}, {"formula": "H2O", "space_group": "R-3", "share_of_atoms": 0.231, "formation_energy_eV_per_atom": -1.067, "structure_is_from": "the Materials Project"}], "energy_above_that_mixture_meV_per_atom": 6}, "measured": ["Measured: density 1.77 g/cm³ (santite, orthorhombic).", "Measured: density 1.74 g/cm³ (orthorhombic, single crystal, 298 K)."], "notes_on_the_results": {"notes": ["Through its 4 O, B1 shares corners with 4 B (B–O–B 123°). Through their 3 O, B2 and B3 each share corners with 2 B (B–O–B 119 to 123°). That count leaves out K.", "The strongest bonds, judged by their lengths, form layers, and the shortest contact between those is H–O at 1.67 Å. Between atoms other than H it is O–O at 2.60 Å.", "Learned potentials relaxed some other structures of this formula and put them higher, and DFT didn't calculate them, so one may still be lower.", "No moments survive from a start with parallel spins.", "The band gap is direct, at Γ."]}, "run_times": {"relaxation_and_ground_state": ["The learned potential PET-MAD, first guess at the structure, which DFT may not use (52 atoms): 27 s on 4 vCPUs (AMD EPYC).", "r²SCAN+rVV10 single point (52 atoms, 18 k-points, spin-polarised): 19 s on 16 vCPUs (AMD EPYC).", "r²SCAN+rVV10 relaxation, 2 runs (52 atoms): 25 s (96 k-points, 2 steps) and 34 s (18 k-points, 10 steps) on 16 vCPUs (AMD EPYC).", "r²SCAN+rVV10 single point with band energies, 2 runs (52 atoms, 24 k-points): 14 s (bands at 4 k-points) and 25 s (bands at 42 k-points) on 16 vCPUs (AMD EPYC).", "Together these used 33 vCPU-minutes."]}}